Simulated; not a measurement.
{"formula": "C10H40Mn2N10S6Sn2", "space_group": "P-1", "property": "Mössbauer parameters", "of": {"nucleus": "119Sn"}, "method": {"name": "r²SCAN+rVV10", "program": "dft", "known_error": "In our tests its isomer shifts missed 27 measured ones by 0.12 mm/s on average, and its splittings were typically a quarter off, and too large for tin(II)."}, "notes": ["The parameters are for atoms at rest. Velocities are for the γ ray of 23.87 keV. The splitting has the sign of eQVzz, for the excited level's tabulated quadrupole moment Q of −132 mb (Stone, IAEA, INDC(NDS)-0833, 2021).", "The hyperfine field rests on the calculated magnetic order, leaves out its orbital and dipolar parts, and isn't given as a value. At Sb in Pd₂MnSb it was 15% too large (Phys. Rev. C 13, OSTI 7362589).", "The isomer shift is against CaSnO₃ or SnO₂, from the density at the nucleus by a straight line that is fitted to the measured shifts of 27 sites. How well it ranks similar crystals hasn't been tested.", "Spin–orbit coupling is left out, which can move the gradients at and beside Sn. In our tests it moved some heavy elements' by next to nothing, and Bi's in Bi₂Se₃ by over half.", "The gradients are those of the magnetic state, whose order, uneven filling of the orbitals or slight distortion can give a site a gradient or an asymmetry that the structure's symmetry forbids.", "The remaining notes are on the crystal's structure and ground state.", "Without a U, the gap in r²SCAN+rVV10 of a compound with moments on an open d shell can be several times too narrow.", "r²SCAN+rVV10 can choose the wrong magnetic order, or give one to a crystal that really has none."], "structure": {"cell": {"a": 8.962, "b": 9.592, "c": 10.294, "alpha": 115.36, "beta": 94.87, "gamma": 109.19}, "sites": [["N", "2i", 0.0423, 0.336, 0.3612], ["N", "2i", 0.1074, 0.6401, 0.2772], ["N", "2i", 0.2562, 0.218, 0.2011], ["N", "2i", 0.2802, 0.4096, 0.011], ["N", "2i", 0.388, 0.6099, 0.384], ["H", "2i", -0.0094, 0.608, 0.2885], ["H", "2i", 0.0284, 0.1531, 0.4327], ["H", "2i", 0.0354, 0.9261, 0.7622], ["H", "2i", 0.0755, 0.6739, 0.6519], ["H", "2i", 0.105, 0.429, 0.4683], ["H", "2i", 0.1106, 0.6783, 0.198], ["H", "2i", 0.1903, 0.7535, 0.5089], ["H", "2i", 0.2045, 0.1024, 0.1075], ["H", "2i", 0.2403, 0.0804, 0.3198], ["H", "2i", 0.2302, 0.9013, 0.4436], ["H", "2i", 0.2262, 0.4454, 0.9467], ["H", "2i", 0.2589, 0.2864, 0.9437], ["H", "2i", 0.3147, 0.303, 0.4302], ["H", "2i", 0.3793, 0.2615, 0.2108], ["H", "2i", 0.3798, 0.5979, 0.4776], ["H", "2i", 0.4382, 0.8068, 0.3318], ["H", "2i", 0.4819, 0.8775, 0.526], ["H", "2i", 0.4804, 0.6431, 0.1294], ["H", "2i", 0.4923, 0.597, 0.3605], ["H", "2i", 0.4881, 0.5264, 0.8645], ["Mn", "2i", 0.1537, 0.403, 0.193], ["Sn", "2i", 0.3334, 0.8153, 0.9225], ["C", "2i", 0.0544, 0.179, 0.3411], ["C", "2i", 0.2257, 0.1931, 0.3293], ["C", "2i", 0.2265, 0.7769, 0.419], ["C", "2i", 0.3963, 0.7781, 0.4179], ["C", "2i", 0.4583, 0.5102, 0.0627], ["S", "2i", 0.1045, 0.7817, 0.021], ["S", "2i", 0.3032, 0.5759, 0.7014], ["S", "2i", 0.4114, 0.0633, 0.8825]], "relaxed_in": "r²SCAN+rVV10", "starting_structure": "a measured one from the Crystallography Open Database"}, "values": {"sites": {"Sn": {"isomer_shift_mm_per_s": 1.31, "quadrupole_splitting_mm_per_s": -1.1, "Vzz_1e21_V_per_m2": 12.1, "asymmetry": 0.79, "Vzz_axis": "at 89° to its shortest bond (to S)", "contact_hyperfine_field_T": null}}}, "ground_state": {"method": "r²SCAN+rVV10", "program": "dft", "energy_above_hull_meV_per_atom": 64, "magnetic_order": "antiferromagnetic"}, "notes_on_the_results": {"notes": ["At Sn the calculation gives a contact hyperfine field of size 5.6 T.", "By Löwdin's projections, Sn's valence shell holds 1.17 s and 2.01 p electrons, of which the p orbital along the axis of Vzz holds 0.65 electrons, and the two across it 0.68 each on average. These counts move charge from anions to cations, so they compare only between sites with like neighbours, and to about 0.03 electron. In our tests an imbalance of under 0.2 electron followed the gradient poorly. In a few test crystals an s electron was worth about +3.6 mm/s of shift, and a p electron −0.4."]}, "run_times": {"this_property": ["r²SCAN+rVV10 single point with electric field gradients (70 atoms, 64 k-points, spin-polarised): 3.0 min on 16 vCPUs (AMD EPYC).", "r²SCAN+rVV10 single point (70 atoms, 64 k-points, spin-polarised): 3.9 min on 16 vCPUs (AMD EPYC).", "Together these used 1.8 vCPU-hours."]}}